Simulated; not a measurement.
{"formula": "CdS2", "space_group": "Pa-3", "property": "band gap", "method": {"name": "HSE06, without phonons or spin–orbit coupling, but for the values that name the coupling", "program": "dft", "known_error": "In our tests on 150 semiconductors to which it gave 1 to 4 eV, HSE06 missed the measured gap by 0.3 eV on average, and was up to about 1 eV too narrow in ionic ones."}, "notes": ["HSE06's band edges were sought on its k-mesh, at points where the ground state's bands lie at or near their edges, and where its own levels pointed to a narrower gap. So a place that symmetry doesn't fix is usually taken from those bands, and is only rough.", "Coordinates of k are in the reciprocal axes of the conventional cell."], "values": {"band_gap_eV": 2.2, "gap_type": "indirect", "valence_top_at": "Γ", "conduction_bottom_at": "near k = (0.2, 0.2, 0.2)", "least_direct_gap_eV": 2.46, "least_direct_gap_at": "near k = (0.27, 0, 0)", "band_gap_with_spin_orbit_eV": 2.2}, "structure": {"cell": {"a": 6.346}, "sites": [["Cd", "4a", 0, 0, 0], ["S", "8c", 0.4054, 0.4054, 0.4054]], "relaxed_in": "r²SCAN", "starting_structure": "a calculated one from the Materials Project"}, "ground_state": {"method": "r²SCAN", "program": "dft", "energy_above_hull_meV_per_atom": 51, "band_gap_eV": 1.59, "magnetic_order": "none"}, "notes_on_the_results": {"notes": ["Spin–orbit coupling doesn't change the gap in r²SCAN on this structure, and so is taken not to change HSE06's."]}, "run_times": {"this_property": ["HSE06 single point with band energies (12 atoms, 54 k-points, bands at 4 k-points): 23 s on 16 vCPUs (AMD EPYC).", "r²SCAN+SOC single point with band energies (12 atoms, 54 k-points, with a search for the band edges over many further k-points): 7 s on 16 vCPUs (AMD EPYC).", "Together these used 8.0 vCPU-minutes.", "Of these, the runs added for a study of the band edges with spin–orbit coupling (methods run: r²SCAN+SOC) used 1.9 vCPU-minutes.", "A calculation may also rest on runs that weren't added for it."]}}